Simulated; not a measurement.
{"formula": "Ag4BeCl6", "space_group": "Cc", "property": "relaxed structure and formation energy", "method": {"name": "r²SCAN+rVV10", "program": "dft"}, "notes": ["The hull is built from a list of measured and predicted phases of these elements, in the same method. Most of those were relaxed by a learned potential and then loosely by DFT, which in a few left the potential's cell as it was.", "In our tests the cohesive energies of 22 transition metals missed by 0.4 eV per atom on average, and a compound carries its elements' errors in proportion.", "A label such as Ag1 counts that element's sites, in the structure's order.", "The formation energy is relative to fcc Ag, hcp Be and Cl₂ molecules.", "r²SCAN+rVV10 puts Cu's and Ag's filled d levels too high, so such a compound's gap is typically 1 to 2 eV too narrow, and can close."], "caution": "Some of these results are doubtful; see the notes after them.", "structure": {"cell": {"a": 11.656, "b": 7.191, "c": 12.01, "beta": 108.79}, "sites": [["Ag", "4a", 0, 0.0147, 0], ["Ag", "4a", 0.1233, 0.2281, 0.373], ["Ag", "4a", 0.3219, 0.4101, 0.7545], ["Ag", "4a", 0.2833, 0.0402, 0.0389], ["Be", "4a", 0.0456, 0.2808, 0.7842], ["Cl", "4a", 0.0913, 0.5077, 0.7118], ["Cl", "4a", 0.1152, 0.0498, 0.7295], ["Cl", "4a", 0.1172, 0.2944, 0.9622], ["Cl", "4a", 0.3187, 0.3036, 0.5449], ["Cl", "4a", 0.364, 0.2343, 0.2392], ["Cl", "4a", 0.4233, 0.1962, 0.9233]], "relaxed_in": "r²SCAN+rVV10", "before_relaxation": {"source": "a calculated one from the Alexandria database", "space_group": "Cc", "cell": {"a": 12.746, "b": 7.259, "c": 12.808, "beta": 110.73}, "sites": [["Ag", "4a", 0, 0.0721, 0], ["Ag", "4a", 0.1325, 0.2934, 0.3429], ["Ag", "4a", 0.3209, 0.3849, 0.6925], ["Ag", "4a", 0.3427, 0.1073, 0.0038], ["Be", "4a", 0.0699, 0.2345, 0.7553], ["Cl", "4a", 0.117, 0.4613, 0.6869], ["Cl", "4a", 0.1311, 0.0041, 0.7079], ["Cl", "4a", 0.1356, 0.2603, 0.9251], ["Cl", "4a", 0.3234, 0.2487, 0.5062], ["Cl", "4a", 0.4, 0.2652, 0.2035], ["Cl", "4a", 0.4496, 0.2634, 0.8862]]}}, "values": {"formation_energy_eV_per_atom": -0.932, "energy_above_hull_meV_per_atom": 23, "cohesive_energy_eV_per_atom": 3.15, "band_gap_eV": 2.2, "gap_is_direct": false, "least_direct_gap_eV": 2.28, "density_g_per_cm3": 4.55, "volume_Å3_per_atom": 21.66, "magnetic_order": "none", "dimensions_of_bonding": 3, "is_polar": true, "nearest_neighbours_Å": {"Be–Cl": 2.0, "Ag–Cl": 2.5}, "neighbours": {"Ag1": "4 Cl at 2.52 to 2.69 Å and 3 Ag (1 at 2.98, 1 at 3.10 and 1 at 3.19 Å) [AgCl₄, with angles of 93 to 143°]", "Ag2 and Ag4": "4 Cl at 2.50 to 2.70 Å and 2 Ag at 2.96 to 3.19 Å [AgCl₄, with angles of 88 to 143°]", "Ag3": "4 Cl (1 at 2.52, 2 at 2.62 and 1 at 2.66 Å) and 1 Ag at 3.10 Å [AgCl₄, with angles of 86 to 127°]", "Be": "4 Cl at 2.00 to 2.05 Å [BeCl₄ tetrahedron]", "Cl1, Cl2, Cl3 and Cl5": "1 Be at 2.00 to 2.05 Å and 2 Ag at 2.55 to 2.69 Å", "Cl4 and Cl6": "4 Ag at 2.50 to 2.70 Å"}, "shortest_distances_of_other_pairs_Å": {"Ag–Be": 3.4}, "lowest_mixture_of_other_formulas": [{"formula": "AgCl", "space_group": "Fm-3m", "share_of_atoms": 0.727, "formation_energy_eV_per_atom": -0.673, "structure_is_from": "the Materials Project"}, {"formula": "BeCl2", "space_group": "I4_1/acd", "share_of_atoms": 0.273, "formation_energy_eV_per_atom": -1.707, "structure_is_from": "the Materials Project"}], "energy_above_that_mixture_meV_per_atom": 23}, "notes_on_the_results": {"notes": ["DFT reaches this structure both by itself and after a learned potential has taken the relaxation's first steps. No distortion of lower symmetry was looked for, except any that an order of spins or orbitals brings, so the crystal may be unstable against one.", "The crystal's relaxation moved far from the starting structure.", "Through its 4 Cl, each Ag shares corners with 8 Ag (Ag–Cl–Ag 70 to 158°) and 2 Be. Through its 4 Cl, Be shares corners with 8 Ag.", "No moments survive from a start with parallel spins.", "The band gap is indirect, from the zone-boundary point k = (1, 0, 0) to Γ. The least direct gap lies at Γ. Here k is in the reciprocal axes of the conventional cell."], "on_the_method": {"known_error": "On compounds with a large volume per atom in our tests, it missed measured formation enthalpies by 0.06 eV per atom and volumes by 1.7% on average. Its competing phases and elements may have used any of our builds. Put on one zero, their energies agreed within 0.13 meV per atom in nine of ten, but about one magnetic run in fifty ended in another state."}}, "run_times": {"relaxation_and_ground_state": ["The learned potential PET-MAD, first guess at the structure, which DFT may not use (22 atoms): 19 s on 4 vCPUs (AMD EPYC).", "r²SCAN+rVV10 single point, 3 runs (22 atoms): from 8 s (24 k-points, spin-polarised) to 21 s (96 k-points) on 16 vCPUs, summing to 44 s.", "r²SCAN+rVV10 relaxation, 4 runs (22 atoms): from 8 s (15 k-points, 2 steps) to 59 s (24 k-points, 13 steps) on 16 vCPUs (Intel Xeon), summing to 1.8 min.", "r²SCAN+rVV10 single point with band energies, 2 runs (22 atoms, 24 k-points): 21 s (bands at 10 k-points) and 28 s (bands at 54 k-points) on 16 vCPUs (Intel Xeon).", "Together these used 55 vCPU-minutes."]}}